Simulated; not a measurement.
{"formula": "Sr2CdTeO6", "space_group": "P2_1/c", "property": "Seebeck coefficient against doping and temperature", "of": {"carriers": "holes"}, "method": {"name": "Boltzmann equation at a constant relaxation time, on r²SCAN's bands with spin–orbit coupling", "program": "The DFT code and BoltzTraP2 26.3.1", "known_error": "In our only tests with gaps over 1 eV in r²SCAN, on three oxides and TiCoSb, whose gaps reach 2.2 eV, it fell short of all 14 measured coefficients, typically by a third. Our checks add no k-points between the lines that a note describes, so a value can occasionally be off by several times what they show, above all where many bands cross near an edge, as in a supercell."}, "notes": ["Each mass is that of one parabolic band with as many holes and the same conductivity or Seebeck coefficient.", "The values without an axis are for grains of all orientations side by side. In so low a symmetry the axes are the conductivity's principal ones, which are found anew at each doping and temperature.", "While one sign of carrier conducts, the coefficient depends on how the relaxation time changes with energy, and not on its length. The second set of values has scattering in proportion to the density of states, which in doped crystals missed measurements by more, nearly always falling short, and sometimes had the wrong sign.", "Doping only moves the Fermi level in the static crystal's bands, which is crude at 10²¹ per cm³. Phonon drag and polarons are left out, and whether the crystal can be so doped or so heated isn't calculated.", "The remaining notes are on the crystal's structure and ground state.", "The gap in r²SCAN is typically 20 to 30% too narrow, by our tests."], "caution": "Some of these results are doubtful; see the notes after them.", "structure": {"cell": {"a": 5.77, "b": 5.847, "c": 10.006, "beta": 125.3}, "sites": [["Sr", "4e", 0.2409, 0.0397, 0.7494], ["Cd", "2a", 0, 0, 0], ["Te", "2d", 0.5, 0, 0.5], ["O", "4e", 0.1927, 0.1903, 0.4613], ["O", "4e", 0.2685, 0.7318, 0.4544], ["O", "4e", 0.351, 0.0253, 0.2711]], "relaxed_in": "r²SCAN", "starting_structure": "a calculated one from the Open Quantum Materials Database"}, "values": {"net_doping_per_cm3": [1e+18, 1e+19, 1e+20, 1e+21], "seebeck_coefficient_microvolt_per_K": {"300 K": [716, 518, 323, 151], "600 K": [815, 617, 419, 227], "900 K": [857, 659, 460, 264]}, "seebeck_coefficient_with_scattering_by_density_of_states_microvolt_per_K": {"300 K": [637, 439, 244, 74], "600 K": [742, 544, 347, 158], "900 K": [801, 603, 405, 211]}, "seebeck_coefficient_by_axis_microvolt_per_K": {"best conducting": {"300 K": [720, 522, 326, 151], "600 K": [814, 615, 417, 224], "900 K": [854, 655, 457, 260]}, "second": {"300 K": [707, 509, 315, 149], "600 K": [814, 616, 418, 227], "900 K": [856, 658, 459, 263]}, "third": {"300 K": [722, 524, 329, 155], "600 K": [818, 620, 422, 230], "900 K": [863, 665, 467, 270]}}, "conductivity_over_relaxation_time_1e18_per_ohm_m_s": {"300 K": [0.0068, 0.068, 0.67, 5.8], "600 K": [0.0044, 0.044, 0.43, 4.0], "900 K": [0.0031, 0.031, 0.31, 2.9]}, "conductivity_over_relaxation_time_by_axis_1e18_per_ohm_m_s": {"best conducting": {"300 K": [0.0081, 0.081, 0.8, 7.0], "600 K": [0.0052, 0.052, 0.52, 4.8], "900 K": [0.0037, 0.037, 0.37, 3.5]}, "second": {"300 K": [0.0072, 0.072, 0.7, 5.8], "600 K": [0.0045, 0.045, 0.44, 4.1], "900 K": [0.0032, 0.032, 0.31, 3.0]}, "third": {"300 K": [0.0052, 0.052, 0.51, 4.5], "600 K": [0.0034, 0.034, 0.34, 3.1], "900 K": [0.0025, 0.025, 0.25, 2.4]}}, "fermi_level_below_the_valence_band_top_eV": {"300 K": [-0.15, -0.09, -0.03, 0.05], "600 K": [-0.37, -0.25, -0.13, 0.0], "900 K": [-0.62, -0.44, -0.26, -0.08]}, "conductivity_mass_in_electron_masses": {"300 K": [4.1, 4.1, 4.2, 4.9], "600 K": [6.4, 6.4, 6.5, 7.0], "900 K": [9.0, 9.1, 9.1, 9.6]}, "seebeck_mass_in_electron_masses": {"300 K": [5.6, 5.6, 5.7, 6.2], "600 K": [6.0, 6.0, 6.0, 6.0], "900 K": [5.6, 5.6, 5.6, 5.5]}, "highest_power_factor_over_relaxation_time_1e10_W_per_m_K2_s": {"300 K": 13, "600 K": 21, "900 K": 20}, "doping_at_that_power_factor_per_cm3": {"300 K": 1e+21, "600 K": 1e+21, "900 K": 1e+21}, "seebeck_coefficient_at_that_power_factor_microvolt_per_K": {"300 K": 151, "600 K": 227, "900 K": 264}, "gap_of_these_bands_eV": 2.55}, "ground_state": {"method": "r²SCAN", "program": "dft", "energy_above_hull_meV_per_atom": 0, "magnetic_order": "none"}, "notes_on_the_results": {"notes": ["The bands have a gap of 2.55 eV, against a gap of 2.56 eV without spin–orbit coupling.", "Within 0.3 eV of their top, the valence bands have maxima at the zone-boundary point k = (0.5, 0.5, −0.5) (one valley, shared by 2 bands), at Γ (one valley, 0.10 eV lower), at Γ (one valley, 0.12 eV lower), at Γ (one valley, 0.14 eV lower) and further off at other points. Here k is in the reciprocal axes of the conventional cell. Valleys with a barrier of under 15 meV between them count as one. Where two bands cross, the interpolation can make the crossing look like a valley.", "The sums count the calculated bands' states within 1.2 eV of the band edges, with BoltzTraP2's limit on the Fermi function's argument (fd._FD_XMAX) set to 60. For the second set, our script finds the mean squared velocity at each energy in bins of 0.005 meV, on up to eight randomly shifted k-meshes.", "BoltzTraP2 interpolated the bands from 672 k-points that symmetry leaves distinct, and misses further points near the edges by about 1 meV. The crystal's lattice planes lie up to 8.2 Å apart, so each k-point near a band edge was put on a line of 12 across the zone, at right angles to those planes. As a check, the sums were repeated with lines of half as many, and with a Fourier series that is smoother from one line to the next, each time with other random shifts. That changes the given tables of Seebeck coefficients and conductivities by 2% or less, with a coefficient's size taken as at least 86 μV/K and at most 500.", "The highest power factor is sought among the dopings of 10¹⁷ to 10²¹ per cm³ that give the coefficient the carriers' own sign, and leave the Fermi level within 0.5 eV of the gap. At 300, 600 and 900 K it is still rising at one of those limits."]}, "run_times": {"this_property": ["r²SCAN+SOC single point with band energies, 3 runs (20 atoms, 36 k-points): from 22 s (bands at 46 k-points) to 98 s (bands at 136 k-points) on 16 vCPUs, summing to 2.7 min.", "r²SCAN+SOC single point with band energies, 3 runs (20 atoms, 36 k-points): from 59 s to 2.9 min (both of those: bands at 163 k-points) on 16 vCPUs (Intel Xeon), summing to 6.5 min.", "BoltzTraP2, band interpolation and Boltzmann transport, 3 runs (20 atoms, 19 bands): from 15 s (417 irreducible k-points) to 24 s (672 irreducible k-points) on 4 vCPUs (AMD EPYC), summing to 58 s.", "BoltzTraP2, band interpolation and search for valleys (20 atoms, 19 bands, 190 irreducible k-points): 2 s on 4 vCPUs (AMD EPYC).", "Together these used 2.5 vCPU-hours."]}}